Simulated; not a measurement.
{"title": "In dissolved in MoSi₂", "series": ["Guests in MoSi₂, between the sites", "Guests in MoSi₂, on the Mo site", "Guests in MoSi₂, on the Si site", "In in silicides, between the sites", "In in silicides, on a metal's site", "In in silicides, on a non-metal's site"], "method": "Plane-wave PAW DFT in our DFT code, in a neutral periodic cell of the ideal crystal, of fixed size, at 0 K, with no zero-point energy or spin–orbit coupling. The learned potential PET-OMat-S 1.0 proposed starting structures, and gives none of the values. r²SCAN relaxed them with quicker settings: a 2×2×2 k-mesh, a smearing of 0.2 eV, coarser grids, larger cores for a host's late metals, and plane waves that fade out around 390 eV. r²SCAN's energies are single points at those structures, on a 5×5×5 mesh (interpolated from a coarser one) with that cutoff at 450 eV and a search for lower electronic and magnetic states, and are extrapolated from a smearing of 0.1 eV to none. PBEsol, RPBE and optB86b-vdW gave single points on the coarse mesh, with spin only where r²SCAN has moments and with those structures stretched to each one's own lattice, and take r²SCAN's correction for the mesh.", "definitions": "A solution energy is that of putting one guest atom in the crystal, and is positive where that costs energy. The guest comes from body-centred tetragonal In. A removed host atom goes to a reservoir at either of two limits. Each is where the host meets that pure element (body-centred cubic Mo; diamond-cubic Si) or, if that comes first, where the other element's vacancies cost nothing. Each method has its own limits, which are named as in r²SCAN. These are outer bounds, which ignore antisites, the host's other compounds and any that the guest would form. A relaxation volume is by how much the defect would swell the crystal at a fixed shape (which the bulk modulus also assumes), from the cell's pressure. The strain energy is roughly what that swelling would take off the solution energy, and hasn't been taken off. A route's highest saddle includes the making of any vacancy, and so is its activation energy in equilibrium, along its easiest direction. Routes and sites that aren't listed aren't compared, and may be lower.", "known_errors": "These solution energies haven't been checked against measurements. Interstitials' barriers in compounds haven't been checked against measurements. In compounds, activation energies were on average 51% off the measured ones, and 9 of 10 were too high. That misses our mark for the values. In tests, a final mesh 1.6 times as dense moved 9 solution energies by 0.03 eV on average (0.9% of their size, and 0.06 eV at most). Cells of twice the size moved 15 solution energies by 0.05 eV on average (1.4% of their size, and 0.19 eV at most). VASP in our DFT code's place moved 9 solution energies by 0.01 eV on average (0.3% of their size, and 0.03 eV at most).", "doubts": ["Some of these results are doubtful; see the notes after them."], "host": {"name": "MoSi₂", "structure": "tetragonal MoSi₂ type", "space_group": "I4/mmm (139)", "r²SCAN lattice constants, Å": [3.202, 3.202, 7.819], "r²SCAN bulk modulus, GPa": 219, "supercell": "192 sites, at least 15.01 Å from their images", "formation energy, eV per atom": {"r²SCAN": -0.47, "PBEsol": -0.6, "RPBE": -0.46, "optB86b-vdW": -0.46}, "r²SCAN mean Bader charges, e": {"Mo": 0.15, "Si": -0.08}, "r²SCAN chemical potentials, in eV from the pure elements'": {"Mo-rich": {"Mo": 0.0, "Si": -0.71}, "Si-rich": {"Mo": -1.41, "Si": 0.0}}}, "sites": {"on the Mo site": {"solution energy, eV": {"against pure Mo": {"r²SCAN": 5.64, "PBEsol": 5.29, "RPBE": 5.32, "optB86b-vdW": 5.21}, "Mo-rich": {"r²SCAN": 5.64, "PBEsol": 5.29, "RPBE": 5.32, "optB86b-vdW": 5.21}, "Si-rich": {"r²SCAN": 4.23, "PBEsol": 3.48, "RPBE": 3.94, "optB86b-vdW": 3.83}}, "agreement": "r²SCAN, PBEsol, RPBE and optB86b-vdW put its value against pure Mo from 5.21 to 5.64 eV, a spread of 8% of r²SCAN's value.", "in r²SCAN": {"guest's nearest atoms' distances, Å": {"Si": [2.73, 2.73, 2.75, 2.75, 2.76, 2.76, 2.76, 2.76, 2.76, 2.76], "Mo": [3.19, 3.2, 3.2, 3.21]}, "guest's Bader charge, e": 0.48, "guest's Bader volume, Å³": 15.0, "guest's moment, μB": 0.0, "relaxation volume, Å³": 10.8, "those distances in the perfect crystal, Å": {"Si": [2.6, 2.6, 2.6, 2.6, 2.6, 2.6, 2.6, 2.6, 2.62, 2.62], "Mo": [3.2, 3.2, 3.2, 3.2]}, "guest's distance from the site, Å": 0.01, "largest move of a host atom, Å": 0.16, "strain energy of the fixed cell, eV": 0.03, "atoms around the guest (x y z from it, Å)": "Si 0.00 0.01 -2.73; Si 0.00 0.01 2.73; Si -1.71 -1.71 -1.32; Si -1.71 -1.71 1.32; Si 1.71 -1.70 -1.32; Si 1.72 -1.70 1.32; Si -1.71 1.72 1.32; Si -1.71 1.72 -1.32; Si 1.71 1.71 -1.32; Si 1.71 1.71 1.32; Mo 0.00 -3.19 0.00; Mo -3.20 0.01 0.00; Mo 3.20 0.01 0.00; Mo 0.00 3.21 0.00"}}, "on the Si site": {"solution energy, eV": {"against pure Si": {"r²SCAN": 2.22, "PBEsol": 2.36, "RPBE": 2.36, "optB86b-vdW": 2.19}, "Mo-rich": {"r²SCAN": 1.52, "PBEsol": 1.46, "RPBE": 1.67, "optB86b-vdW": 1.5}, "Si-rich": {"r²SCAN": 2.22, "PBEsol": 2.36, "RPBE": 2.36, "optB86b-vdW": 2.19}}, "agreement": "r²SCAN, PBEsol, RPBE and optB86b-vdW put its value against pure Si from 2.19 to 2.36 eV, a spread of 8% of r²SCAN's value.", "in r²SCAN": {"guest's nearest atoms' distances, Å": {"Si": [2.65, 2.67, 2.67, 2.68, 2.68, 3.19, 3.19, 3.19, 3.19], "Mo": [2.67, 2.72, 2.72, 2.72, 2.72]}, "guest's Bader charge, e": 0.29, "guest's Bader volume, Å³": 14.2, "guest's moment, μB": 0.0, "relaxation volume, Å³": 9.3, "those distances in the perfect crystal, Å": {"Si": [2.58, 2.63, 2.63, 2.63, 2.63, 3.2, 3.2, 3.2, 3.2], "Mo": [2.6, 2.6, 2.6, 2.6, 2.62]}, "guest's distance from the site, Å": 0.05, "largest move of a host atom, Å": 0.1, "strain energy of the fixed cell, eV": 0.02, "atoms around the guest (x y z from it, Å)": "Si 0.00 0.00 -2.65; Si 1.64 -1.64 1.32; Mo 0.00 0.00 2.67; Si -1.64 -1.64 1.32; Si -1.64 1.65 1.32; Si 1.64 1.64 1.32; Mo 1.65 1.66 -1.38; Mo 1.65 -1.66 -1.39; Mo -1.66 -1.66 -1.39; Mo -1.65 1.66 -1.39; Si -3.19 0.00 -0.06; Si 3.19 0.00 -0.06; Si 0.00 -3.19 -0.06; Si 0.00 3.19 -0.06"}}, "added, as an interstitial": {"solution energy, eV": {"r²SCAN": 7.26, "PBEsol": 7.24, "RPBE": 7.18, "optB86b-vdW": 7.0}, "agreement": "r²SCAN, PBEsol, RPBE and optB86b-vdW put it from 7.00 to 7.26 eV, a spread of 4% of r²SCAN's value.", "in r²SCAN": {"form": "The guest is on a site of Si, 0.06 Å from its centre. An atom of Si (3.7 Å from the guest) lies off the sites, 2.18 Å from an atom of Si.", "guest's nearest atoms' distances, Å": {"Si": [2.58, 2.64, 2.67, 2.69, 2.73, 3.17, 3.18, 3.23, 3.28], "Mo": [2.68, 2.71, 2.72, 2.72, 2.75]}, "guest's moment, μB": 0.0, "relaxation volume, Å³": 28.1, "atoms around the guest (x y z from it, Å)": "Si 1.23 1.71 1.49; Si 0.01 0.04 -2.64; Si -1.65 -1.61 1.35; Mo -1.64 -1.62 -1.37; Si 1.60 -1.65 1.39; Mo -0.01 0.03 2.71; Mo 1.64 -1.66 -1.40; Mo -1.63 1.70 -1.36; Si -1.67 1.69 1.34; Mo 1.67 1.71 -1.34; Si 0.00 -3.17 -0.04; Si -3.18 0.04 -0.03; Si 3.20 -0.44 -0.08; Si -0.03 3.28 -0.05", "strain energy of the fixed cell, eV": 0.21}}}, "notes_on_the_results": {"doubts": ["In r²SCAN the guest and a vacancy on the Si sites still repel by 0.21 eV when 4.53 Å apart. If that comes from the cell's size, that site's solution, binding and activation energies are off by up to as much.", "With the quicker settings r²SCAN also found a structure 0.29 eV under the lowest interstitial, in which the defect has come apart or disordered the host. It isn't counted.", "The route as an interstitial has doubts, which its own record lists.", "The route by Si vacancies has doubts, which its own record lists."]}, "run_times": ["r²SCAN relaxation of the perfect supercell, in our DFT code (192 atoms): 129 s on 16 vCPUs (AMD EPYC).", "r²SCAN single points at the full cutoff, on the fine mesh with a search for lower electronic states, and on the coarse mesh, in our DFT code, 7 runs (192 to 193 atoms): 544 to 2,904 s each on 32 vCPUs (AMD EPYC, Intel Xeon).", "single points in PBEsol, RPBE, optB86b-vdW, in our DFT code, 4 runs (192 to 193 atoms): 216 to 1,475 s each on 8 vCPUs (AMD EPYC, AMD EPYC 9755, Intel Xeon).", "relaxations of a reference crystal or molecule in each functional, in our DFT code, 8 runs (1 to 8 atoms): 5 to 59 s each on 8 vCPUs (AMD EPYC).", "a search for single sites' forms with the learned potential PET-OMat-S 1.0, which only proposes structures, 2 runs (192 atoms): 47 to 71 s each on 4 vCPUs (AMD EPYC, Intel Xeon).", "r²SCAN relaxations of one site, in our DFT code, 2 runs (192 atoms): 181 to 182 s each on 8 vCPUs (AMD EPYC, Intel Xeon).", "a search for forms and paths with the learned potential PET-OMat-S 1.0, which only proposes structures (193 atoms): 1,051 s on 8 vCPUs (Intel Xeon).", "a stretch of the search for the lowest path, which is many r²SCAN relaxations and elastic bands, in our DFT code, 9 runs (193 atoms): 1,587 to 4,566 s each on 16 vCPUs (AMD EPYC, Intel Xeon)."]}